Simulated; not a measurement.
{"formula": "VOF", "space_group": "Pmn2_1", "property": "Bader charges", "method": {"name": "r²SCAN+U (U = 1 eV on V), with Bader's analysis of the density", "program": "our DFT code", "known_error": "In our tests on over 100 crystals, our DFT code's and VASP's mean charges of an element differed by 0.01 e in the median, and by about 0.3 e at most, in perchlorates, where our DFT code's match a calculation with all the electrons."}, "notes": ["A Bader charge is not an oxidation state: in a salt it's usually smaller, and in an alloy it also counts how the atoms share the space.", "Our own script averages the atoms' charges, and gives any maximum of the density on a bond between two like atoms of a non-metal or metalloid to those atoms.", "The remaining notes are on the crystal's structure and ground state.", "In our tests on oxides, the gap in r²SCAN with a U missed measured ones by 0.5 eV on average, and was about as often too wide as too narrow.", "r²SCAN+U can choose the wrong magnetic order, or give one to a crystal that really has none."], "structure": {"cell": {"a": 9.236, "b": 4.639, "c": 4.62}, "sites": [["V", "2a", 0, 0.2274, 0], ["V", "4b", 0.1673, 0.7199, 0.4295], ["O", "2a", 0, 0.926, 0.2683], ["O", "4b", 0.1674, 0.4322, 0.1459], ["F", "2a", 0, 0.5164, 0.6496], ["F", "4b", 0.166, 0.0423, 0.7502]], "relaxed_in": "r²SCAN+U (U = 1 eV on V)", "starting_structure": "a calculated one from the Materials Project"}, "values": {"mean_charges_e": {"V": 2.0, "O": -1.21, "F": -0.79}, "mean_basin_volumes_Å3": {"V": 8.2, "O": 12.8, "F": 12.0}}, "ground_state": {"method": "r²SCAN+U", "program": "our DFT code", "energy_above_hull_meV_per_atom": 8, "magnetic_order": "ferromagnetic"}, "notes_on_the_results": {"notes": ["The remaining notes are on the crystal's structure and ground state.", "The crystal lies 8 meV per atom above another structure of this formula, one from our own calculations in space group Pmn2_1 too but with its atoms arranged differently."]}, "run_times": {"this_property": ["Our DFT code, r²SCAN+U single point with Bader charges (18 atoms, 180 k-points, spin-polarised): 50 s on 16 vCPUs (AMD EPYC)."]}}